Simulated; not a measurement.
{"series": "The residual resistivity of RuAl (CsCl type) with F on sites of Ru", "what_changes": "their number", "about": "These values are gathered from the members' own records, and the series may have further members that aren't given here. A pair of members is compared in the methods that have both. The methods disagree on it if two put it in opposite orders, each by more than any stated margin, and it's otherwise too close to tell if one is within that margin. Signs are counted likewise. A percentage is null where the mean size is within the margin. Agreement between methods doesn't show that they're right.", "quantities": [{"quantity": "the residual resistivity, in µΩ·cm", "methods_and_checks": ["The Kubo–Greenwood formula on plane-wave DFT in VASP, with our own extrapolation from an added scattering rate η to none, in three random supercells of about 200 sites, with their atoms at rest after relaxations by a learned potential and then PBEsol. The cells' scatter leaves a value unsure by several per cent or more, in all the methods alike, so close members' order is unsure. We didn't calculate whether a crystal would hold so much disorder. We compared about 680 of our results with about 3 defects for each 100 sites, in PBEsol, with the dilute limit by another method and program, which they needn't match exactly. In hosts with ample carriers, about 530 defects with no spin gave a median of 0.99 times that limit, with four fifths between 0.78 and 1.22 times, and all between 0.3 and 2.5. Another 70 weak scatterers, whose limit is under 5 µΩ·cm, gave 0.8 to 2.3 times, and 34 that were run with spin 0.2 to 1.9. In semimetals and other hosts with few carriers, 46 gave 0.1 to 3.3 times. That leaves out the cases that we call unresolved and ten whose guests lay in another place, and no larger amount was compared. The functionals share these errors, so their spread is no bound on them. This method narrowly passed its lab check on crystals. r²SCAN (or PBEsol, for three with moments) was off by a factor of 1.32 on average, where our limit for passing is 1.35, against the measured residual resistivities of 21 crystals with 2 to 26% of vacancies or solutes. It gave 0.6 to 1.3 times the measured value, but 3.5 times for one nitride whose perfect crystal is unstable. It put in the right order all ten pairs that differ only in amount, and whose measured values differ by over 20%. None had interstitials or exchanged atoms, and none was of NiAl, TiN, Ru, Mo, Rh or Ir."], "members": [{"member": "2.8 for each 100 of all its sites, which is 6% of its Ru sites", "note": "In the relaxation up to 6 of a cell's atoms on sites moved by over 0.6 Å, so many of its defects may have changed their form, and the name says only how they began.", "r²SCAN": 32.5, "PBEsol": 30.9, "LDA": 30.8}, {"member": "6.1 for each 100 of all its sites, which is 12% of its Ru sites", "note": "In the relaxation up to 13 of a cell's atoms on sites moved by over 0.6 Å, so many of its defects may have changed their form, and the name says only how they began. A relaxation stopped early, with forces of up to 0.93 eV/Å and pressures of up to 0.1 GPa.", "r²SCAN": 81.7, "PBEsol": 76.1, "LDA": 75.8}, {"member": "11.8 for each 100 of all its sites, which is 24% of its Ru sites", "note": "In the relaxation up to 12% of a cell's atoms on sites moved by over 0.6 Å, so the lattice has partly rebuilt itself, and the name says only how it began.", "r²SCAN": 158.0, "PBEsol": 147.0, "LDA": 146.0}], "agreement": {"margin": 2.0, "all methods": {"on_each_member's_sign": {"agree": 3, "disagree": 0}, "on_each_pair's_order": {"agree": 3, "disagree": 0}}, "PBEsol against r²SCAN": {"on_each_member's_sign": {"agree": 3, "disagree": 0}, "on_each_pair's_order": {"agree": 3, "disagree": 0}, "mean_difference": -6.07, "mean_absolute_difference_as_percent_of_the_mean_size": 6.7, "mean_absolute_difference_in_changes_between_members_as_percent_of_their_mean_size": 7.5}, "LDA against r²SCAN": {"on_each_member's_sign": {"agree": 3, "disagree": 0}, "on_each_pair's_order": {"agree": 3, "disagree": 0}, "mean_difference": -6.53, "mean_absolute_difference_as_percent_of_the_mean_size": 7.2, "mean_absolute_difference_in_changes_between_members_as_percent_of_their_mean_size": 8.2}}}]}